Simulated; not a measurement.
{"formula": "AlSn4Se6", "space_group": "P1", "property": "orbital make-up of the electronic states", "method": {"name": "r²SCAN+rVV10, with Löwdin's projections of the states", "program": "our DFT code", "known_error": "In our tests on 61 crystals, our DFT code and VASP agreed within 0.05 eV on a centre and 1 point on a share nine times in ten, but another choice of orbitals often changes a share by 10 to 60% of itself, and typically moves a centre by 0.1 eV, or by 0.3 for an early metal's d and 0.7 for a metal's p."}, "notes": ["Our DFT code projects the states on free atoms' orbitals, made orthogonal by Löwdin's method, and our own script averages over energy, so counts and shares are approximate.", "A shell's centre is the mean energy of the middle 80% of its filled states, over all its element's atoms, and its marks are the means around their 10% and 90% points. Its count includes its share of the bonds, so a formally empty shell has one too.", "Energies are from the valence-band top, and states are counted down to −17 eV. A shell may have gaps between its marks, so its centre is a mean and needn't be a level. Weight in a distant band can pull a mark far out, and the centre too.", "The shares of the highest filled and the lowest empty state are means over any states that are degenerate with them. Those within 0.3 eV can differ, since a flatter band nearby can outweigh that state.", "The rest of the states lies in shells that aren't named, such as most elements' outer s, or in no orbital, as between the atoms.", "These states are calculated without spin–orbit coupling, which would split Se 4p and Sn 5p."], "caution": "The crystal's structure or ground state is in some doubt; see the notes after the results.", "structure": {"cell": {"a": 7.156, "b": 9.18, "c": 11.856, "alpha": 77.67, "beta": 74.06, "gamma": 64.78}, "sites": [["Al", "1a", 0, 0, 0], ["Al", "1a", 0.4773, 0.5372, 0.5078], ["Sn", "1a", 0.0597, 0.5085, 0.4183], ["Sn", "1a", 0.1219, 0.7243, 0.7527], ["Sn", "1a", 0.4033, 0.393, 0.1041], ["Sn", "1a", 0.5072, 0.0178, 0.5462], ["Sn", "1a", 0.5255, 0.8532, 0.2652], ["Sn", "1a", 0.5485, 0.959, 0.9212], ["Sn", "1a", 0.7775, 0.3629, 0.7977], ["Sn", "1a", 0.8709, 0.1909, 0.3197], ["Se", "1a", 0.072, 0.0602, 0.7924], ["Se", "1a", 0.1975, 0.4617, 0.6228], ["Se", "1a", 0.2826, 0.1917, 0.2792], ["Se", "1a", 0.3154, 0.8266, 0.063], ["Se", "1a", 0.3032, 0.8249, 0.5345], ["Se", "1a", 0.426, 0.2667, 0.8993], ["Se", "1a", 0.5623, 0.5058, 0.3047], ["Se", "1a", 0.7119, 0.8178, 0.7318], ["Se", "1a", 0.796, 0.355, 0.566], ["Se", "1a", 0.8263, 0.8451, 0.3801], ["Se", "1a", 0.8358, 0.8093, 0.0463], ["Se", "1a", 0.8358, 0.2488, 0.0848]], "relaxed_in": "r²SCAN+rVV10", "starting_structure": "a calculated one from the Alexandria database"}, "values": {"filled_shells": {"Al 3p": {"electrons_per_atom": 1.7, "centre_eV": null, "lower_mark_eV": null, "upper_mark_eV": -2.4}, "Sn 5s": {"electrons_per_atom": 1.8, "centre_eV": -6.23, "lower_mark_eV": -9.7, "upper_mark_eV": -1.2}, "Sn 5p": {"electrons_per_atom": 1.8, "centre_eV": null, "lower_mark_eV": null, "upper_mark_eV": -1.4}, "Se 4p": {"electrons_per_atom": 4.5, "centre_eV": -3.06, "lower_mark_eV": -6.2, "upper_mark_eV": -1.3}}, "shares_within_0.3_eV_of_the_valence_band_top_percent": {"Se 4p": 58, "Sn 5s": 25, "Sn 5p": 13, "Al 3p": 1, "the rest": 4}, "shares_within_0.3_eV_of_the_conduction_band_bottom_percent": {"Se 4p": 44, "Sn 5s": 26, "Sn 5p": 20, "Al 3p": 1, "the rest": 9}, "shares_of_the_highest_filled_state_percent": {"Se 4p": 60, "Sn 5s": 27, "Sn 5p": 10, "Al 3p": 1, "the rest": 3}, "shares_of_the_lowest_empty_state_percent": {"Se 4p": 43, "Sn 5s": 28, "Sn 5p": 19, "Al 3p": 1, "the rest": 9}}, "ground_state": {"method": "r²SCAN+rVV10", "program": "our DFT code", "energy_above_hull_meV_per_atom": 100, "magnetic_order": "none"}, "notes_on_the_results": {"notes": ["Part of Al 3p lies far down, among the s bands, which pull its lower mark down to −13.7 eV, and can pull its centre too, which comes out at −6.96 eV, so neither is given as a value.", "Part of Sn 5p lies far down, among the s bands, which pull its lower mark down to −12.4 eV, and can pull its centre too, which comes out at −4.09 eV, so neither is given as a value.", "The remaining notes are on the crystal's structure and ground state.", "In r²SCAN+rVV10, a gap as narrow as this crystal's is often half the real one, or less."]}, "run_times": {"this_property": ["Our DFT code, r²SCAN+rVV10 single point with density of states (22 atoms, 60 k-points, 315-point k-mesh for the density of states): 6.3 min on 16 vCPUs (AMD EPYC)."]}}